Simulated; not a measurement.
{"formula": "TeS", "space_group": "P1", "property": "piezoelectric response", "method": {"name": "r²SCAN+rVV10, from the Berry phases and stresses of strained cells, the Born charges and the vibrations at Γ, at 0 K, with the response to a field in r²SCAN", "program": "dft", "known_error": "In our tests of r²SCAN on three crystals like wurtzite, d₃₃ was 2 to 20% from the measured one, and a soft crystal's coefficients, or those whose electrons' and atoms' parts largely cancel, can be much further off."}, "notes": ["The coefficients are the independent ones of one domain, in Voigt's notation, with x along a and y in the plane of a and b. e is for a held strain, and d for a free crystal.", "The values leave out spin–orbit coupling.", "The remaining notes are on the crystal's structure and ground state.", "Without spin–orbit coupling, a narrow gap in r²SCAN+rVV10 of a compound of Sb, Te, Hg or Tl can be too wide as well as too narrow.", "With spin–orbit coupling a gap in r²SCAN+rVV10 is usually too narrow, so it needn't be nearer the real one than the gap without."], "structure": {"cell": {"a": 4.274, "b": 4.384, "c": 10.332, "alpha": 89.4, "beta": 89.12, "gamma": 62.41}, "sites": [["Te", "1a", 0, 0, 0], ["Te", "1a", 0.0013, 1.0016, 0.524], ["Te", "1a", 0.7335, 0.7283, 0.3352], ["S", "1a", 0.5356, 0.1928, 0.1678], ["S", "1a", 0.5262, 0.2045, 0.6948], ["S", "1a", 0.725, 0.8136, 0.8319]], "relaxed_in": "r²SCAN+rVV10", "starting_structure": "a guess, made by putting other elements into another crystal's structure, and relaxing or resizing it with learned potentials"}, "values": {"largest_longitudinal_e_C_per_m2": 1.46, "largest_longitudinal_d_pC_per_N": 101, "largest_shear_d_pC_per_N": 182, "size_of_hydrostatic_d_pC_per_N": 31.3, "largest_longitudinal_g_mV_m_per_N": 359, "largest_thickness_coupling_k2_percent": 35.6, "largest_shear_thickness_coupling_k2_percent": 47.1, "largest_clamped_film_e31f_C_per_m2": 1.13, "largest_harvesting_figure_GPa": 7.7, "e_C_per_m2": {"e11": -1.41, "e12": 0.31, "e13": -0.34, "e14": -0.23, "e15": 0.12, "e16": 0.15, "e21": 0.12, "e22": 0.51, "e23": 0.23, "e24": -0.11, "e25": 0.01, "e26": 0.35, "e31": 0.14, "e32": -0.11, "e33": -0.01, "e34": 0.19, "e35": -0.35, "e36": -0.11}, "d_pC_per_N": {"d11": -101, "d12": 71.7, "d13": 4.6, "d14": 44.9, "d15": -5.7, "d16": 33.6, "d21": -10.6, "d22": 33.0, "d23": -2.9, "d24": 3.2, "d25": -27.8, "d26": 68.2, "d31": 7.6, "d32": -7.4, "d33": -0.2, "d34": 6.1, "d35": -16.0, "d36": 3.0}}, "ground_state": {"method": "r²SCAN+rVV10", "program": "dft", "energy_above_hull_meV_per_atom": 38, "magnetic_order": "none"}, "notes_on_the_results": {"notes": ["Elastic constants, with the atoms free and no field: C₁₁ = 26.0, C₁₂ = 10.4, C₁₃ = 20.0, C₂₂ = 20.9, C₂₃ = 20.6, C₃₃ = 76.4, C₄₄ = 18.4, C₅₅ = 25.2 and C₆₆ = 9.6 GPa, among others.", "The longitudinal e is largest in size along (x, y, z) = (−0.98, 0.08, 0.18), at +1.46 C/m². Of that, +0.42 comes from the electrons with the atoms held, and +1.04 from the atoms' shifts.", "A plate's most nearly longitudinal thickness vibration has a coupling k² of up to 35.6%, with the plate's normal along (x, y, z) = (0.99, −0.14, 0.04). Along it, the static permittivity with the cell held is 16.1, and the stiffness against stretching is 25 GPa. A shear thickness vibration's k² is up to 47.1%, with the normal along (x, y, z) = (0.79, 0.58, 0.19). Its motion is along (x, y, z) = (−0.55, 0.83, 0.09), with an e of 0.75 C/m² in size and a stiffness at zero field of 4.5 GPa. The static permittivity along that normal is 15.8.", "In a film that its substrate holds in the plane, the transverse coefficient e₃₁,f, which is the charge on its faces for a stretch in the plane, is up to 1.13 C/m² in size, with the film's normal along (x, y, z) = (0.62, 0.68, 0.38). With that normal, e₃₁,f is −1.13 C/m² for a stretch along (x, y, z) = (0.76, −0.41, −0.50), against −0.21 for one across that. Of the −1.13, −0.59 comes from the electrons with the atoms held, and −0.54 from the atoms' shifts, to which the vibration at 168 cm⁻¹ (73% S and 27% Te, by kinetic energy) gives −0.32. The harvesting figure e₃₁,f²/ε is up to 7.7 GPa, with the normal along (x, y, z) = (−0.59, 0.70, 0.40), where e₃₁,f is 1.05 C/m² in size and the film's relative permittivity is 16.3.", "In size, the largest longitudinal d is 101 pC/N, along (x, y, z) = (−1.00, 0.04, 0.00). The largest voltage coefficient g of a plate with electrodes on its faces, which is d over the free crystal's permittivity, both along its normal, is 359 mV m/N, along (x, y, z) = (0.30, 0.95, 0.09). The largest shear coefficient of any cut is 182 pC/N in size, with the field along (x, y, z) = (0.85, 0.53, 0.10), and the shear in a plane that contains the field. The hydrostatic coefficient, which is the polarisation that an equal pressure on all sides gives, is 31.3 pC/N in size."]}, "run_times": {"this_property": ["r²SCAN+rVV10 finite-difference Γ-point phonons with their ground state (6 atoms, 140 k-points): 1.7 min on 16 vCPUs (AMD EPYC).", "r²SCAN DFPT permittivity and Born charges with their ground state (6 atoms, 140 k-points, further k-points of its own for the field's response): 63 s on 16 vCPUs (AMD EPYC).", "r²SCAN+rVV10 single point with Berry-phase polarisation, 13 runs (6 atoms, 256 k-points): 24 to 42 s each on 16 vCPUs (AMD EPYC), summing to 6.4 min.", "Together these used 2.4 vCPU-hours."]}}